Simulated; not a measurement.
{"formula": "HfZrRuIr", "space_group": "F-43m", "property": "Bader charges", "method": {"name": "r²SCAN, with Bader's analysis of the density", "program": "our DFT code", "known_error": "In our tests on over 100 crystals, our DFT code's and VASP's mean charges of an element differed by 0.01 e in the median, and by about 0.3 e at most, in perchlorates, where our DFT code's match a calculation with all the electrons."}, "notes": ["A Bader charge is not an oxidation state: in a salt it's usually smaller, and in an alloy it also counts how the atoms share the space.", "Our own script averages the atoms' charges, and gives any maximum of the density on a bond between two like atoms of a non-metal or metalloid to those atoms.", "Electrons between the atoms, as in an electride, count as an atom's unless the density has a maximum there.", "The values leave out spin–orbit coupling.", "The remaining notes are on the crystal's structure and ground state.", "The magnetic orders were compared without spin–orbit coupling, which is strong on Ru, and can change which is lowest.", "r²SCAN can give a metal moments that are too large, or that the real one lacks, and can choose the wrong order."], "values": {"mean_charges_e": {"Hf": 1.65, "Zr": 1.66, "Ru": -1.28, "Ir": -2.04}, "mean_basin_volumes_Å3": {"Hf": 12.9, "Zr": 12.6, "Ru": 20.4, "Ir": 23.8}}, "structure": {"cell": {"a": 6.528}, "sites": [["Hf", "4a", 0, 0, 0], ["Zr", "4b", 0.5, 0.5, 0.5], ["Ru", "4c", 0.25, 0.25, 0.25], ["Ir", "4d", 0.75, 0.75, 0.75]], "relaxed_in": "r²SCAN", "starting_structure": "a calculated one from the Alexandria database"}, "ground_state": {"method": "r²SCAN", "program": "our DFT code", "energy_above_hull_meV_per_atom": 80, "magnetic_order": "ferromagnetic"}, "run_times": {"this_property": ["Our DFT code, r²SCAN single point with Bader charges (4 atoms, 3,456 k-points, spin-polarised): 74 s on 4 vCPUs (AMD EPYC)."]}}